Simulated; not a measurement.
{"fragment": "CH3CH", "formula": "C2H4", "face": "Ni(111)", "about": "Part of a network of reactions for the thermal atomic layer deposition of Ni on itself. The slab was cut from the crystal at rev-vdW-DF2's lattice (a = 3.497 Å), and is 6.1 Å thick, with its lowest 50% of atoms held. It's a magnet in rev-vdW-DF2, with up to 0.7 μB on an atom, and the learned potentials that proposed its structures take no spin. In rev-vdW-DF2's tests of this slab with Cl, CO and an adatom, a finer k-mesh than the energies' moved an energy of adsorption by up to 0.01 eV (0.8%), a wider cell (where the site was the same) by 0.007 eV (0.4%), and more held layers by 0.01 eV (0.6%), where the percentages are of those energies' mean size. r²SCAN+rVV10 makes the clean slab a stronger magnet than rev-vdW-DF2 does (0.81 μB an atom against 0.65), and can stand apart on it: counted from CH₄ and H₂, it puts a C atom 0.48 eV higher, against at most 0.13 on the pure metals without spin.", "method": "Plane-wave PAW DFT. rev-vdW-DF2 made the structures and vibrations, from starts that learned potentials proposed, and r²SCAN+rVV10, optB88-vdW and RPBE are single points on those structures. optB88-vdW is close kin to rev-vdW-DF2, so their agreement shows little, and RPBE has no dispersion, so it binds large fragments too weakly. A star marks what is adsorbed. Each fragment is alone in its cell on a clean face, where a film that grows is crowded and rough. Energies are electronic, with no zero-point energy unless they say so. The slab is Ni64, with its lowest 32 atoms held, in a cell of 0.85 nm² by 22.5 Å, with a dipole correction. Its k-mesh is 2×2 shifted for structures and 3×3 shifted for energies, which are extrapolated from a Gaussian smearing of 0.2 eV. Each energy had a search for lower electronic states. rev-vdW-DF2's also tested for a magnet, and the other methods have spin only where it found one. Free molecules and solids were relaxed in rev-vdW-DF2 too, in cells and meshes of their own, and each method has one cutoff for them and the slab. Atoms count as bonded within 1.22 times the sum of their covalent radii plus 0.1 Å, and hollows of different stacking aren't told apart. Wavenumbers are with the slab held still, so by the reduced mass the stretch of a bond to one of its atoms is too low, by up to about half where that atom is much the lighter.", "search": "The learned potential PET-MAD relaxed 40 starts, which were made by docking it at random sites. It then tried 16 changes to the lowest. Another learned potential relaxed 96 more starts. DFT relaxed 4 of the proposed structures.", "known_errors": ["Against 9 binding energies of H, O and small molecules on Ru, Rh and Ir, derived from measurements, the mean absolute error was 0.33 eV (29% of the mean size) in rev-vdW-DF2, 0.49 (43%) in r²SCAN+rVV10, 0.33 (29%) in optB88-vdW and 0.29 (25%) in RPBE. In rev-vdW-DF2, all of them were too strong. RPBE's error is mostly that of NH₃ and two alkanes, which it binds too weakly or not at all. In rev-vdW-DF2, 7 differences between them of over 0.2 eV (0.61 on average) were 25% off, and 100% had the right sign. So rev-vdW-DF2 missed our pass mark (0.2 eV and 25%, with differences under 50% off and 85% right in sign). Trends between faces are barely tested. No measured case had a halogen, a precursor or a large ligand, or was on Mo or a compound.", "A random 75 early fragments were searched again, about three times as hard and from another seed. In rev-vdW-DF2 that found a state over 0.1 eV lower (3% of a mean formation energy) in 6 of them, by at most 0.8 eV. The larger ones among them had had about 50 to 65 starts on PET-MAD, where later ones have 112."], "first_starts_that_became_something_else_on_PET-MAD": {"CH3C* + H*": 1}, "formation_energy_eV": {"reaction": "2 CH4(g) → CH3CH* + 2 H2(g)", "rev-vdW-DF2": 1.34, "r²SCAN+rVV10": 1.5, "optB88-vdW": 1.39, "RPBE": 2.16, "range": "0.82 eV, 51% of their mean size (0.16 eV without RPBE)", "signs": "agree"}, "in_rev-vdW-DF2": {"bonded": "C to 3 Ni; H to 1 Ni", "bonds_to_the_slab_Å": {"C1–Ni(s)": [1.91, 1.91, 1.99], "H2–Ni(s)": [1.65]}, "own_bonds_Å": {"C1–H2": 1.2, "C1–C3": 1.52, "C3–H4": 1.1, "C3–H5": 1.1, "C3–H6": 1.1}, "bader_charge_e": -0.3, "bader_charges_e": {"C1": -0.4, "H2": -0.01, "C3": 0.04, "H4": 0.02, "H5": 0.03, "H6": 0.03}, "work_function_eV": {"clean": 5.33, "with_it": 4.75}, "d_band_centre_of_the_bonded_atoms_when_clean_eV": -1.46, "moment_of_the_cell_μB": {"clean": 41.45, "with_it": 40.21}, "largest_move_of_a_slab_atom_Å": 0.08, "wavenumbers_cm-1": "107 134 164 285 326 445 568 940 976 1018 1330 1405 1410 1515 2051 2909 2960 3008", "poses_and_their_eV_above_it_on_the_structures_mesh": [["C to 3 Ni; H to 1 Ni", 0.0], ["C to 3 Ni; H to 1 Ni", 0.06]], "structure_Å": "C1 0.00 0.00 1.38; H2 -1.00 0.58 1.68; C3 0.56 -0.33 2.75; H4 1.50 -0.88 2.69; H5 -0.17 -0.94 3.32; H6 0.73 0.60 3.32; Ni(s) 1.19 0.74 0.08; Ni(s) -0.04 -1.40 0.08; Ni(s) -1.30 0.75 0.07"}, "run_times": ["a search for a fragment's poses with the learned potential PET-MAD (70 atoms): 127 s on 16 vCPUs (AMD EPYC).", "relaxations with a learned potential, and not DFT (70 atoms): 11 s on one shared H100.", "rev-vdW-DF2 relaxation of a slab, 5 runs (64 to 70 atoms): 78 to 261 s each on 16 vCPUs (AMD EPYC, Intel Xeon).", "rev-vdW-DF2 single point on a slab, with a search for lower electronic states, 3 runs (64 to 70 atoms): 145 to 402 s each on 16 vCPUs (AMD EPYC, Intel Xeon).", "r²SCAN+rVV10 single point on a slab, with a search for lower electronic states, 2 runs (64 to 70 atoms): 550 to 1,469 s each on 16 vCPUs (Intel Xeon).", "optB88-vdW single point on a slab, with a search for lower electronic states, 2 runs (64 to 70 atoms): 158 to 160 s each on 16 vCPUs (AMD EPYC).", "RPBE single point on a slab, with a search for lower electronic states, 2 runs (64 to 70 atoms): 187 to 316 s each on 16 vCPUs (AMD EPYC, Intel Xeon).", "rev-vdW-DF2 force constants of an adsorbate by finite differences in the DFT code (70 atoms): 2,662 s on 16 vCPUs (Intel Xeon)."]}